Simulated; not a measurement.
{"formula": "BaBi2B4O10", "space_group": "P2_1/c", "property": "elastic stiffness", "method": {"name": "r²SCAN, from the stresses under strains of about 1% with the atoms relaxed, at 0 K", "program": "dft", "known_error": "In our tests of r²SCAN on semiconductors and insulators without moments, the bulk modulus was typically 6% from the measured one (167 crystals), and the shear modulus 4%, mostly too high (57)."}, "notes": ["The constants are the independent ones, in Voigt's notation, with x along a and y in the plane of a and b.", "The first three moduli are a polycrystal's, as Hill's means of Reuss's and Voigt's bounds, and they give the sound speeds and the Debye temperature. The hydrostatic bulk modulus is a single crystal's, in the limit of zero pressure. The minimum conductivity is Cahill's estimate of what vibrations alone would carry in the same solid fully disordered, at high temperature, and isn't the crystal's.", "An elastically stable crystal can still have unstable vibrations.", "The values leave out spin–orbit coupling.", "The remaining notes are on the crystal's structure and ground state.", "With spin–orbit coupling a gap in r²SCAN is usually too narrow, so it needn't be nearer the real one than the gap without."], "caution": "The crystal's structure or ground state is in some doubt; see the notes after the results.", "structure": {"cell": {"a": 10.173, "b": 6.392, "c": 12.491, "beta": 102.99}, "sites": [["Ba", "4e", 0.1276, 0.0936, 0.3765], ["Bi", "4e", 0.273, 0.6493, 0.6283], ["Bi", "4e", 0.4834, 0.178, 0.6169], ["B", "4e", 0.0063, 0.1094, 0.1048], ["B", "4e", 0.1971, 0.1292, 0.659], ["B", "4e", 0.2166, 0.5842, 0.3276], ["B", "4e", 0.3879, 0.2049, 0.8297], ["O", "4e", 0.0556, 0.5818, 0.6374], ["O", "4e", 0.0889, 0.2353, 0.5766], ["O", "4e", 0.1264, 0.6641, 0.3996], ["O", "4e", 0.1323, 0.0083, 0.73], ["O", "4e", 0.2733, 0.5024, 0.0966], ["O", "4e", 0.2874, 0.7272, 0.7982], ["O", "4e", 0.2889, 0.2124, 0.2257], ["O", "4e", 0.313, 0.0653, 0.8885], ["O", "4e", 0.4385, 0.124, 0.4054], ["O", "4e", 0.4959, 0.0965, 0.7901]], "relaxed_in": "r²SCAN", "starting_structure": "a calculated one from the Materials Project"}, "values": {"bulk_modulus_GPa": 84.0, "shear_modulus_GPa": 47.9, "young_modulus_GPa": 121, "poisson_ratio": 0.26, "elastically_stable": true, "elastic_constants_GPa": {"C11": 237, "C12": 67.6, "C13": 53.1, "C22": 186, "C23": 33.6, "C33": 96.5, "C44": 31.1, "C55": 34.6, "C66": 70.5, "C15": -0.3, "C25": 0.2, "C35": -1.1, "C46": 0.7}, "density_g_per_cm3": 6.37, "hydrostatic_bulk_modulus_GPa": 75.9, "bulk_modulus_bounds_GPa": [75.9, 92.0], "shear_modulus_bounds_GPa": [44.1, 51.6], "universal_anisotropy_index": 1.1, "bulk_over_shear_modulus": 1.75, "young_moduli_along_x_y_z_GPa": [194, 163, 82.5], "linear_compressibilities_along_x_y_z_per_TPa": [1.37, 3.36, 8.44], "longitudinal_sound_speed_km_per_s": 4.82, "transverse_sound_speed_km_per_s": 2.74, "mean_sound_speed_km_per_s": 3.05, "debye_temperature_K": 400, "minimum_lattice_thermal_conductivity_W_per_m_K": 1.1}, "ground_state": {"method": "r²SCAN", "program": "dft", "energy_above_hull_meV_per_atom": 0, "magnetic_order": "none"}, "notes_on_the_results": {"notes": ["The remaining notes are on the crystal's structure and ground state.", "The ground state's band edges weren't searched for again with spin–orbit coupling, so its gap with that may be too wide.", "Without spin–orbit coupling, a wide gap in r²SCAN of an oxide of Bi is typically within about 10% of the measured edge of absorption."]}, "run_times": {"this_property": ["r²SCAN relaxation in a fixed cell for the elastic constants, 9 runs (68 atoms, 24 k-points): from 21 s (1 step) to 1.9 min (8 steps) on 16 vCPUs (AMD EPYC), summing to 10 min."]}}